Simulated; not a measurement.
{"formula": "ScGa7N8", "space_group": "Cm", "property": "vacancy", "of": {"defect": "N vacancy", "site": ["N", "4b", 0.027, 0.2599, 0.1763], "charge": 0}, "method": {"name": "r²SCAN supercell, relaxed in a fixed cell", "program": "dft", "known_error": "In 25 pure metals the vacancy's energy was 0.3 eV from the measured one on average and up to 1.1 eV off, and five vacancies other than O's in compounds with a gap were 0.2 to 1.1 eV too low; no alloy or metallic compound was checked, and of magnetic compounds only two oxides, whose O vacancies were 0.3 and 0.9 eV too high."}, "notes": ["It is in a supercell of 64 atoms that repeats every 10.0 Å.", "In the compound the chemical potential of N is at most its element's, and wherever it is lower, the vacancy costs less by as much.", "Only the neutral defect was calculated, though in a crystal with a gap a charged one may cost less.", "An element's sites are numbered in the order in which the structure lists them.", "The remaining notes are on the crystal's structure and ground state.", "The gap in r²SCAN is typically 20 to 30% too narrow, by our tests."], "structure": {"cell": {"a": 10.434, "b": 6.445, "c": 7.64, "beta": 133}, "sites": [["Sc", "2a", 0, 0, 0], ["Ga", "2a", 0.0884, 0, 0.6671], ["Ga", "2a", 0.504, 0, 0.0043], ["Ga", "2a", 0.5812, 0, 0.6645], ["Ga", "4b", 0.2518, 0.2526, 0.5012], ["Ga", "4b", 0.338, 0.248, 0.1709], ["N", "2a", 0.1984, 0, 0.9997], ["N", "2a", 0.2771, 0, 0.6679], ["N", "2a", 0.6937, 0, 0.0023], ["N", "2a", 0.7623, 0, 0.6538], ["N", "4b", 0.027, 0.2599, 0.1763], ["N", "4b", 0.4406, 0.2518, 0.5021]], "relaxed_in": "r²SCAN", "starting_structure": "an ordered model of a disordered alloy, made by putting other elements into a structure from the Materials Project or the Crystallography Open Database and relaxing it with the learned potential PET-OMat"}, "values": {"formation_energy_with_its_atom_put_in_its_element_eV": 3.52, "the_same_with_no_atom_moved_eV": 3.85, "element_as": "N₂ molecules", "change_of_net_moment_muB": 1.0}, "ground_state": {"method": "r²SCAN", "program": "dft", "energy_above_hull_meV_per_atom": 71, "magnetic_order": "none"}, "notes_on_the_results": {"notes": ["Of the sites that DFT relaxed, the cheapest is N5. In the unrelaxed cell, electrons or holes crowd the bands, for which our own rough estimate has taken 0.11 eV off. Without such corrections, relaxing gains 0.44 eV.", "Relaxing moves the nearest atoms: 3 Ga by 0.07 Å inwards on average; 1 Sc by 0.18 Å inwards.", "The crystal's gap in r²SCAN is 2.57 eV, and the vacancy leaves 1.0 electrons in it, about 2.0 eV above the valence band. Further filled levels lie up to about 0.2 eV above the valence band.", "A learned potential (PET-OMat) gave DFT its first guesses, and found no other low minimum by pushing the atoms around this vacancy. Also relaxed: N4, 0.09 eV higher (its largest move is Sc's 0.17 Å and its highest filled level lies about 2.1 eV above the valence band); N1, 0.28 eV higher (its largest move is Sc's 0.21 Å and its highest filled level lies about 2.1 eV above the valence band); N2, 0.51 eV higher (its largest move is Ga's 0.09 Å and its highest filled level lies about 2.9 eV above the valence band); N3, 0.66 eV higher; N6, 0.69 eV higher."]}, "run_times": {"this_property": ["The learned potential PET-OMat, relaxations of a supercell with a vacancy (63 atoms, 6 defect positions): 1.7 min on 16 vCPUs (AMD EPYC).", "r²SCAN relaxation in a fixed cell, 13 runs (2×2×2 k-mesh): from 20 s (63 atoms, 5 steps) to 47 s (63 atoms, spin-polarised, 5 steps) on 16 vCPUs (AMD EPYC), summing to 7.2 min.", "r²SCAN single point, 20 runs (63 atoms, spin-polarised): from 22 s (2×2×2 k-mesh) to 80 s (3×3×3 k-mesh) on 16 vCPUs (AMD EPYC), summing to 10 min.", "r²SCAN single point, 3 runs: from 6 s (16 atoms, 32 k-points) to 30 s (63 atoms, 2×2×2 k-mesh) on 4 vCPUs, summing to 61 s.", "Together these used 5.2 vCPU-hours.", "Its runs, timed or not, include those on the perfect crystal, but not any shared ones behind its element's energy."]}}